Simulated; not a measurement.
{"step": "SiH(CH3)3* → Si(CH3)3* + H*", "face": "Co(0001)", "about": "Part of a network of reactions for the thermal atomic layer deposition of Co on itself. The slab was cut from the crystal at rev-vdW-DF2's lattice (a = 2.478, c = 4.003 Å), and is 6.0 Å thick, with its lowest 50% of atoms held. It's a magnet in rev-vdW-DF2, with up to 1.7 μB on an atom, and the learned potentials that proposed its structures take no spin. In rev-vdW-DF2's tests of this slab with Cl, CO and an adatom, a finer k-mesh than the energies' moved an energy of adsorption by up to 0.02 eV (1.2%), a wider cell (where the site was the same) by 0.01 eV (0.7%), and more held layers by 0.02 eV (0.9%), where the percentages are of those energies' mean size. r²SCAN+rVV10 makes the clean slab a stronger magnet than rev-vdW-DF2 does (1.80 μB an atom against 1.67), and can stand apart on it: counted from CH₄ and H₂, it puts a C atom 0.67 eV higher, against at most 0.13 on the pure metals without spin.", "method": "Plane-wave PAW DFT in our DFT code. rev-vdW-DF2 made the structures and vibrations, from starts that learned potentials proposed, and r²SCAN+rVV10, optB88-vdW and RPBE are single points on those structures. optB88-vdW is close kin to rev-vdW-DF2, so their agreement shows little, and RPBE has no dispersion, so it binds large fragments too weakly. A star marks what is adsorbed. Each fragment is alone in its cell on a clean face, where a film that grows is crowded and rough. Energies are electronic, with no zero-point energy unless they say so. The slab is Co64, with its lowest 32 atoms held, in a cell of 0.85 nm² by 25 Å, with a dipole correction. Its k-mesh is 2×2 shifted for structures and 3×3 shifted for energies, which are extrapolated from a Gaussian smearing of 0.2 eV. Each energy had a search for lower electronic states. rev-vdW-DF2's also tested for a magnet, and the other methods have spin only where it found one. Wavenumbers are with the slab held still, so by the reduced mass the stretch of a bond to one of its atoms is too low, by up to about half where that atom is much the lighter. Reactants and products are each at their lowest found, and apart, from runs that aren't among those timed here. For a metal complex that any cycle doses, a whole silane, H2, O2, O3 and N2O, that is only among the forms in which it lands from the gas. Free molecules and solids were relaxed in rev-vdW-DF2 too, in cells and meshes of their own, and each method has one cutoff for them and the slab. Atoms count as bonded within 1.22 times the sum of their covalent radii plus 0.1 Å, and hollows of different stacking aren't told apart.", "search": "The learned potential PET-MAD began 36 scans and 80 guesses with the bonds half made, and refined the lowest, which it also tried at 24 other places. Another learned potential climbed from 32 copies of the lowest tops. DFT tried 4 of the lowest paths, and a lower one may exist. Moves between sites and conformers are taken to be faster than the step. One calculator jumped between all these structures, which is the likely cause of any warning on its trajectory's energy.", "known_errors": ["Against 15 barriers of small molecules on Ru, Rh, Ir and NiAl, derived from measurements (three are those of functionals that match molecular beams, one of them RPBE), the mean absolute error was 0.41 eV (46% of the mean size) in rev-vdW-DF2, 0.50 (55%) in r²SCAN+rVV10, 0.35 (39%) in optB88-vdW and 0.16 (18%) in RPBE. On average rev-vdW-DF2 put the 7 from the gas 0.56 eV (77%) too low, the 5 splittings on the surface 0.29 eV (31%) too low and the 3 recombinations 0.28 eV (22%) too high. In rev-vdW-DF2, 29 differences between them of over 0.2 eV (0.87 on average) were 58% off, and 86% had the right sign. So rev-vdW-DF2 missed our pass mark (0.2 eV and 25%, with differences under 50% off and 85% right in sign). RPBE met it. Trends between faces are barely tested. No measured case had a halogen, a precursor or a large ligand, or was on Mo or a silicide.", "A random 162 steps were searched again on PET-MAD alone, about three times as hard and from another seed. In rev-vdW-DF2 its top was over 0.1 eV lower (about 14% of a typical barrier) in 24, and that much higher in 11. Only 10 of the lower ones were converged saddles that lead to the products, and those were at most 0.5 eV lower.", "As a test of the program alone, VASP made r²SCAN+rVV10 single points on the same structures for 1099 steps of smaller fragments without spin. Its barriers differed from our DFT code's by a mean 0.004 eV (0.6% of their mean size), and by at most 0.03."], "outcome": "On the lowest proposed path DFT couldn't converge this step's saddle, so the barrier is only an estimate, which may be too high or too low. The top is no stationary point: DFT relaxed it with its reacting coordinates held where PET-MAD's path was highest, and with springs on any other bond within the adsorbate that was about to part. Its distances from the slab were held too, as a first relaxation slid away from that point or was otherwise unsound. ", "reaction_energy_eV": {"rev-vdW-DF2": -1.03, "r²SCAN+rVV10": -1.19, "optB88-vdW": -0.86, "RPBE": -0.48, "range": "0.71 eV, 80% of their mean size (0.33 eV without RPBE)", "signs": "agree"}, "in_rev-vdW-DF2": {"apart": {"SiH(CH3)3*": "no bond to the slab", "Si(CH3)3*": "Si to 3 Co", "H*": "H to 3 Co"}, "at_the_top": {"bonds_to_the_slab_Å": {"C1–Co(s)": [2.34]}, "own_bonds_Å": {"C1–Si5": 1.89, "Si5–H6": 1.49, "Si5–C7": 1.88, "Si5–C11": 1.88}, "bader_charge_e": -0.04, "bader_charges_e": {"C1": -0.77, "Si5": 2.75, "C7": -0.7, "C11": -0.74}, "work_function_eV": {"clean": 5.21, "with_it": 4.38}, "d_band_centre_of_the_bonded_atoms_when_clean_eV": -1.39, "moment_of_the_cell_μB": {"clean": 106.89, "with_it": 106.6}, "largest_move_of_a_slab_atom_Å": 0.14, "wavenumbers_cm-1": "57i 42i 7 46 59 94 111 174 187 217 255 268 594 614 646 648 689 698 780 809 842 864 870 1120 1226 1245 1341 1379 1393 1412 1414 1422 2174 2549 2799 2895 2940 2959 2983 2985 3010 3018", "structure_Å": "C1 0.00 0.00 2.48; H2 0.51 -0.86 2.00; H3 -0.49 0.72 1.76; H4 0.77 0.59 2.99; Si5 -1.38 -0.62 3.62; H6 -2.49 0.36 3.56; C7 -0.67 -0.69 5.36; H8 0.17 -1.40 5.40; H9 -1.43 -1.03 6.08; H10 -0.30 0.29 5.68; C11 -1.99 -2.33 3.12; H12 -1.21 -2.91 2.60; H13 -2.87 -2.28 2.46; H14 -2.28 -2.91 4.01; Co(s) -0.02 -0.08 0.14"}}, "notes": ["SiH(CH3)3* is taken as it lands from the gas, with no full bond from its Si to the slab. A form with one may be much lower, and may be the one in which it lands on another face.", "In RPBE the reactant lies above the free molecule at this structure, so that method's rates here mean little."], "doubts": ["Some of these results are doubtful; see the notes after them."], "notes_on_the_results": {"doubts": ["On PET-MAD the molecule broke as it landed in 44 of 112 tries, so it probably also has a faster way to split than this one."]}, "run_times": ["a search for a fragment's poses with the learned potential PET-MAD (78 atoms): 651 s on 16 vCPUs (AMD EPYC).", "a search for a step's saddles with the learned potential PET-MAD (78 atoms): 4,230 s on 16 vCPUs (AMD EPYC).", "rev-vdW-DF2 search for a saddle and its ends in our DFT code, with the learned potential PET-MAD choosing the steps (78 atoms): 6,062 s on 16 vCPUs (Intel Xeon).", "rev-vdW-DF2 relaxation of a slab in our DFT code (64 atoms): 82 s on 16 vCPUs (Intel Xeon).", "rev-vdW-DF2 single point on a slab in our DFT code, with a search for lower electronic states, 3 runs (64 to 78 atoms): 125 to 431 s each on 16 vCPUs (AMD EPYC, Intel Xeon).", "r²SCAN+rVV10 single point on a slab in our DFT code, with a search for lower electronic states, 2 runs (64 to 78 atoms): 301 to 391 s each on 16 vCPUs (AMD EPYC).", "optB88-vdW single point on a slab in our DFT code, with a search for lower electronic states, 2 runs (64 to 78 atoms): 136 to 405 s each on 16 vCPUs (AMD EPYC, Intel Xeon).", "RPBE single point on a slab in our DFT code, with a search for lower electronic states, 2 runs (64 to 78 atoms): 103 to 642 s each on 16 vCPUs (AMD EPYC, Intel Xeon).", "searches for saddles and their ends with a learned potential, and not DFT (78 atoms): 25 s on one shared H100.", "rev-vdW-DF2 relaxation of a held top in our DFT code, with the learned potential PET-MAD choosing the steps (78 atoms): 339 s on 16 vCPUs (Intel Xeon).", "rev-vdW-DF2 force constants of an adsorbate by finite differences in our DFT code, 3 runs (78 atoms): 1,081 to 1,403 s each on 16 vCPUs (Intel Xeon)."]}